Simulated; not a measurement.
{"formula": "CaSi2O5", "space_group": "P-1", "property": "point defect", "of": {"defect": "P on Si's site", "site": ["Si", "2i", 0.3739, 0.3015, 0.93]}, "method": {"name": "DD-RSH-CAM supercell at one k-point, with the atoms held where r²SCAN left them after a search in PBEsol, and corrected for its size", "program": "VASP 6.6.1, with our DFT code for the band gap and the permittivities, and pydefect 0.10.1 for the correction", "known_error": "Seventeen donors' levels were 0.19 eV from measured ones on average, but the six deeper than 0.1 eV were 0.4 off and the worst 1.7."}, "notes": ["Only the nearest neighbours are listed, so longer bonds may be left out.", "In our tests on nine oxides of Zn, Cd or main-group metals, DD-RSH-CAM's gap was always wider than the measured one, by 0.7 eV on average. So this gap may be too wide, and levels may lie nearer one edge or both than is given.", "The remaining notes are on the crystal's structure and ground state.", "The measured crystal that matches it was made under high pressure, and may be only metastable at normal pressure.", "The gap in r²SCAN is typically 20 to 30% too narrow, by our tests."], "caution": "Some of these results are doubtful; see the notes after them.", "values": {"host_band_gap_eV": 8.97, "stable_charges": [1, -1], "transition_levels": [{"charges": "+1/-1", "above_valence_band_eV": 6.9, "below_conduction_band_eV": 2.08}]}, "structure": {"cell": {"a": 6.52, "b": 7.243, "c": 7.55, "alpha": 69.52, "beta": 81.62, "gamma": 84.79}, "sites": [["Ca", "2i", 0.113, 0.5291, 0.2134], ["Ca", "2i", 0.318, 0.9587, 0.3202], ["Si", "1a", 0, 0, 0], ["Si", "1h", 0.5, 0.5, 0.5], ["Si", "2i", 0.1581, 0.1841, 0.5785], ["Si", "2i", 0.3, 0.7468, 0.778], ["Si", "2i", 0.3739, 0.3015, 0.93], ["O", "2i", 0.025, 0.8477, 0.2417], ["O", "2i", 0.0696, 0.199, 0.387], ["O", "2i", 0.1204, 0.8054, 0.9339], ["O", "2i", 0.2167, 0.496, 0.9002], ["O", "2i", 0.2496, 0.3998, 0.5386], ["O", "2i", 0.2537, 0.1002, 0.9853], ["O", "2i", 0.3263, 0.9985, 0.6338], ["O", "2i", 0.3846, 0.6893, 0.5809], ["O", "2i", 0.4499, 0.6573, 0.2554], ["O", "2i", 0.4779, 0.2761, 0.1231]], "relaxed_in": "r²SCAN", "starting_structure": "a measured one from the Crystallography Open Database"}, "ground_state": {"method": "r²SCAN", "program": "our DFT code", "energy_above_hull_meV_per_atom": 62, "magnetic_order": "none"}, "notes_on_the_results": {"notes": ["Charges from +1 to −1 were calculated, in a supercell of 128 atoms whose images lie 10.4 Å apart. There, at one mean-value k-point, away from Γ, VASP relaxed 13 defect structures with PBEsol, and then, with r²SCAN, the best at each charge that the defect held. A relaxation stops, often at its first step in the second functional, once it is predicted to gain under 4 meV more in the first or 8 meV in the second, and that gain is counted. One that runs out of steps may have up to 50 meV left. The size correction (after Kumagai and Oba) uses a static permittivity of 8.5 to 10.2 by axis. Of three sites it is on the one that is lowest at a charge of +1, by 0.83 and 1.08 eV in PBEsol. Its other charges were started only there, and on another site its levels may differ. Of the five sites that Si has, only three were calculated.", "VASP then ran DD-RSH-CAM on three of the defect's structures and on the perfect cell, with the atoms held. Those are the states that were stable in r²SCAN or might become so, and the hybrid hasn't tested any other charge. The valence-band top is the perfect cell's highest level, moved by r²SCAN's step from its k-point to the true top, and the gap of 9.0 eV is DD-RSH-CAM's by our DFT code. DD-RSH-CAM's share of exact exchange falls from 100% at short range to 33% at long range, which is the inverse of the crystal's electronic permittivity, and is half way between at 0.3 Å.", "As the Fermi level rises through the gap, the defect's charge goes from +1 to −1. (+1/−1) lies 6.90 eV above the valence-band top and 2.08 eV below the conduction-band bottom. It takes more than one electron at once (negative U), and there the charge 0 lies 0.80 eV higher.", "Counting from the valence-band top, the study from r²SCAN's energies, in HSE06's gap of 6.9 eV, has (+1/−1) at 5.29 eV. That puts (+1/−1) 1.65 eV below HSE06's conduction-band bottom.", "At a charge of +1, it has 4 O at 1.52 to 1.56 Å, where Si had 4 O at 1.61 to 1.64 Å. At a charge of −1, it has 3 O at 1.62 to 1.67 Å, where Si had 4 O at 1.61 to 1.64 Å (of which 1 O is now 2.26 Å away), and lies 0.3 Å off the site, and one O atom has moved 0.8 Å away from the defect's site.", "At a charge of +1, DD-RSH-CAM leaves a force of 0.8 eV/Å, net of any in the perfect cell, on an atom, so that state might gain up to some tenths of an eV by relaxing.", "Another form of this crystal is 1 meV per atom lower, so this one may be unstable to a distortion that this supercell can't hold."]}, "run_times": {"this_property": ["Our DFT code, r²SCAN DFPT permittivity and Born charges with their ground state (32 atoms, 36 k-points, further k-points of its own for the field's response): 56 s on 16 vCPUs (Intel Xeon).", "Our DFT code, RPA@r²SCAN dielectric matrix at one q-point with its ground state (32 atoms, 2 k-points, 1,377 empty bands, 150 eV screening cutoff): 30 s on 16 vCPUs (AMD EPYC).", "Our DFT code, DD-RSH-CAM single point (32 atoms, 18 k-points): 1.9 min on 16 vCPUs (AMD EPYC).", "Our DFT code, DD-RSH-CAM's screened stand-in single point with band energies (32 atoms, 18 k-points, bands at 2 k-points): 2.3 min on 16 vCPUs (AMD EPYC).", "Our DFT code, r²SCAN single point (32 atoms, 36 k-points): 7 s on 16 vCPUs (AMD EPYC).", "Our DFT code, HSE06 single point with band energies (32 atoms, 18 k-points, bands at 2 k-points): 1.8 min on 16 vCPUs (AMD EPYC).", "Our DFT code, r²SCAN single point with band energies (32 atoms, 60 k-points, bands at 4 k-points): 11 s on 16 vCPUs (AMD EPYC).", "Our DFT code, r²SCAN DFPT Γ-point phonons, permittivity and Born charges with their ground state (32 atoms, 36 k-points, further k-points of its own for the field's response): 86 s on 16 vCPUs (AMD EPYC).", "pydefect, finite-size charge corrections, 14 runs: 2 to 3 s each on 4 vCPUs, summing to 37 s.", "Its runs, timed or not, include those on the perfect crystal, and the semilocal search for the defect's structures."]}}